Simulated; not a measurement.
{"formula": "Rb4Nd3SmSe8", "space_group": "R-3m", "property": "relaxed structure and formation energy", "method": {"name": "r²SCAN+rVV10", "program": "our DFT code"}, "notes": ["A learned potential took the relaxation's first steps, and DFT finished it. No distortion of lower symmetry was looked for, except any that an order of spins or orbitals brings, so the crystal may be unstable against one.", "The hull is built from a list of measured and predicted phases of these elements, in the same method. Most of those were relaxed by a learned potential and then loosely by DFT, which in a few left the potential's cell as it was.", "A label such as Rb1 counts that element's sites, in the structure's order.", "The formation energy is relative to bcc Rb, double hcp Nd, rhombohedral Sm and trigonal Se.", "Our list of phases has no other structure of this formula, so none was compared.", "Nd and Sm are calculated as trivalent, with their 4f electrons held in the core, so those moments and levels are left out. Their PAW files are pslibrary's, regenerated with an added f projector that was set by agreement with VASP.", "Holding 4f in the core leaves false steps in formation energy from one lanthanide to the next. The energy above the hull mostly cancels these steps. A frozen 4f shell overstates the lanthanides' contraction. In our r²SCAN tests against measured cells, insulators' volumes were typically 2% too large with Pr or Nd and 1 to 2% too small with Dy to Tm, against 0.5% too large with Y, La or Lu. Sm's empty 4f level may really lie below the conduction band, and narrow the gap.", "The gap in r²SCAN+rVV10 is usually too narrow, unless a real 4f level lies inside it."], "caution": "Some of these results are doubtful; see the notes after them.", "values": {"formation_energy_eV_per_atom": -2.026, "energy_above_hull_meV_per_atom": 1, "band_gap_eV": 2.16, "density_g_per_cm3": 5.05, "volume_Å3_per_atom": 31.97, "magnetic_order_without_4f_moments": "none", "dimensions_of_bonding": 3, "is_polar": false, "nearest_neighbours_Å": {"Sm–Se": 2.95, "Nd–Se": 2.97, "Rb–Se": 3.42}, "neighbours": {"Rb1": "6 Se at 3.44 Å [RbSe₆ octahedron, angles 78 to 102°]", "Rb2": "6 Se at 3.42 Å [RbSe₆ octahedron, angles 78 to 102°]", "Nd": "6 Se at 2.97 Å [NdSe₆ octahedron, angles 86 to 94°]", "Sm": "6 Se at 2.95 Å [SmSe₆ octahedron, angles 87 to 93°]", "Se1": "3 Nd at 2.97 Å and 3 Rb at 3.42 Å", "Se2": "1 Sm at 2.95 Å, 2 Nd at 2.97 Å and 3 Rb (2 at 3.42 and 1 at 3.44 Å)"}, "lowest_mixture_of_other_formulas": [{"formula": "RbNdSe2", "space_group": "R-3m", "share_of_atoms": 0.75, "formation_energy_eV_per_atom": -2.024, "structure_is_from": "the Materials Project"}, {"formula": "RbSmSe2", "space_group": "R-3m", "share_of_atoms": 0.25, "formation_energy_eV_per_atom": -2.035, "structure_is_from": "the Materials Project"}], "energy_above_that_mixture_meV_per_atom": 1}, "structure": {"cell": {"a": 8.64, "c": 23.737}, "sites": [["Rb", "3a", 0, 0, 0], ["Rb", "9e", 0.5, 0, 0], ["Nd", "9d", 0.5, 0, 0.5], ["Sm", "3b", 0, 0, 0.5], ["Se", "6c", 0, 0, 0.2347], ["Se", "18h", 0.1652, 0.8348, 0.5676]], "relaxed_in": "r²SCAN+rVV10", "before_relaxation": {"source": "a calculated one from the Alexandria database", "space_group": "R-3m", "cell": {"a": 8.733, "c": 24.073}, "sites": [["Rb", "3a", 0, 0, 0], ["Rb", "9e", 0.5, 0, 0], ["Nd", "9d", 0.5, 0, 0.5], ["Sm", "3b", 0, 0, 0.5], ["Se", "6c", 0, 0, 0.2338], ["Se", "18h", 0.1653, 0.8347, 0.5667]]}}, "notes_on_the_results": {"notes": ["Through its 6 Se, Nd shares edges with 4 Nd and 2 Sm. Through its 6 Se, Sm shares edges with 6 Nd. That count leaves out Rb.", "No moments survive from a start with parallel spins.", "Whether the band gap is direct is left open, since the calculated cell is nearly 4 copies of a smaller one, whose bands it folds together."], "on_the_method": {"known_error": "On compounds with a large volume per atom in our tests, it missed measured formation enthalpies by 0.06 eV per atom and volumes by 1.7% on average. Its competing phases and elements may have used any of our builds. Put on one zero, their energies agreed within 0.13 meV per atom in nine of ten, but about one magnetic run in fifty ended in another state."}}, "run_times": {"relaxation_and_ground_state": ["The learned potential PET-OMat, first guess at the structure, which DFT may not use (16 atoms): 9 s on 4 vCPUs (AMD EPYC).", "Our DFT code, r²SCAN+rVV10 single point (16 atoms, 25 k-points, spin-polarised): 33 s on 4 vCPUs (Intel Xeon).", "Our DFT code, r²SCAN+rVV10 single point (16 atoms, 108 k-points): 9 s on 16 vCPUs (Intel Xeon).", "Our DFT code, r²SCAN+rVV10 relaxation (16 atoms, 25 k-points, 5 steps): 10 s on 16 vCPUs (Intel Xeon).", "Our DFT code, r²SCAN+rVV10 single point with band energies (16 atoms, 25 k-points, bands at 28 k-points): 19 s on 16 vCPUs (Intel Xeon).", "Our DFT code, r²SCAN+rVV10 single point with band energies (16 atoms, 25 k-points, bands at 3 k-points): 14 s on 4 vCPUs (Intel Xeon).", "Together these used 14 vCPU-minutes."]}}